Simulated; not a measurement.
{"material": "amorphous Si₈₁Sr₁₉ oxynitride with 38% N", "family": "silicate glasses and oxynitrides", "design": {"base": "Si", "second": "Sr", "second_percent": 19, "third": null, "third_percent": 0, "fourth": null, "fourth_percent": 0, "nitrogen": 38}, "nominal_atomic_percent": {"N": 22.93, "O": 37.41, "Si": 32.13, "Sr": 7.54}, "method": "One cell of this glass, which learned potentials quenched from the melt and DFT then relaxed. One cell's values scatter about the glass's. Springs kept the hot anions from pairing. So fast a quench leaves more disorder than a real glass has, and the composition may really crystallise or unmix. VASP then calculated the cells in r²SCAN+rVV10 at one k-point, without spin. A cell counts as relaxed if no force is over 0.15 eV/Å. A learned potential proposes how the ions follow a strain or a field, and directions in which it slides are pinned. That can leave one cell's modulus a fifth too high. The moduli are Voigt's averages, an upper bound. Neighbours are counted within 1.32 times the cation's usual distance to its three nearest anions, and their means are over the cations. The mean bond length averages each kind of bond's median. The formation energy is from the elements' crystals and molecules, whose runs had their own cutoff and k-meshes, with no correction. The electrons' responses are plain r²SCAN's. The spectrum is of independent electrons on a finer mesh, with the empty bands raised by HSE06's shift. Tauc's line is fitted where α is 30,000 to 200,000 per cm, and no gap is given where it ends well below the cells' lowest transitions. The index is at 633 nm, from ε∞ in a finite field, with that spectrum's dispersion.", "check_against_measurements": {"summary": "Against measurements on dense films and bulk glasses of oxides and oxynitrides, this method's mean error, and its root-mean-square error in a change, were: density 1% low and 5% (45 cases); Young's modulus 18% low and 21% (29 cases); index 1% high and 3% (34 cases); dielectric constant κ 3% low and 37% (76 cases); Tauc gap 13% low and 23% (31 cases, and 1 with no value). Over amorphous materials of all sorts, they were 1% high and 2% for 50 bond lengths, and 1% high and 13% for 53 coordination numbers. No formation energy or thermal conductivity was compared.", "properties": {"density": {"bar": "met", "least_change_taken_as_resolved": "12%"}, "Young's modulus": {"bar": "missed, with an error in a change of 21% (23% among films), against a bar of 11% and 64% for predicting no change", "least_change_taken_as_resolved": "26%"}, "refractive index": {"bar": "missed, with an error in a change of 4.1% among films, against a bar of 3.5% and 19% for predicting no change", "least_change_taken_as_resolved": "7%"}, "dielectric constant κ": {"bar": "missed, with an error in a change of 37% (45% among films), against a bar of 15% and 90% for predicting no change", "least_change_taken_as_resolved": "45%"}, "Tauc gap": {"bar": "missed, with an error in a change of 23%, against a bar of 9% and 39% for predicting no change", "least_change_taken_as_resolved": "26%"}, "mean bond length": {"bar": "missed, with an error in a change of 2.7% among films, against a bar of 2% and 22% for predicting no change", "least_change_taken_as_resolved": "4%"}, "mean coordination number": {"bar": "missed, with an error in a change of 13% (15% among films), against a bar of 10% and 69% for predicting no change", "least_change_taken_as_resolved": "17%"}}}, "atoms_in_the_cell": {"N": 22, "O": 36, "Si": 31, "Sr": 7}, "density_g_per_cm3": 3.087, "youngs_modulus_gpa": 102.468, "mean_coordination": 4.447, "mean_bond_length_angstrom": 1.947, "formation_energy_ev_per_atom": -2.283, "static_dielectric_constant": 8.089, "refractive_index": 1.734, "tauc_gap_ev": 5.166, "bulk_modulus_gpa": 72.438, "shear_modulus_gpa": 40.526, "electronic_dielectric_constant": 2.944, "hse06_gap_between_levels_at_gamma_ev": 3.786, "failures": [], "structure_from_the_learned_potential": {"cubic_cell_side_angstrom": 10.838, "positions_angstrom": {"N": [[3.243, 3.87, 9.719], [5.989, 3.103, 10.639], [9.148, 3.712, 7.586], [5.714, 9.984, 0.658], [1.341, 7.415, 5.915], [2.077, 7.741, 0.778], [2.14, 1.429, 9.533], [0.057, 5.556, 1.14], [7.572, 0.88, 10.169], [3.162, 5.754, 7.604], [4.868, 0.814, 9.366], [2.423, 5.21, 4.704], [4.829, 4.776, 3.066], [3.822, 2.887, 7.446], [4.793, 5.516, 0.442], [0.816, 10.185, 7.701], [0.487, 3.596, 3.26], [10.571, 5.252, 5.719], [3.32, 8.567, 7.227], [2.355, 5.066, 1.786], [3.474, 7.993, 4.021], [8.884, 9.697, 8.411]], "O": [[5.538, 4.927, 8.581], [10.334, 0.676, 1.945], [9.535, 7.42, 4.556], [6.81, 2.45, 8.25], [9.275, 7.455, 1.898], [8.688, 6.057, 10.475], [5.386, 1.089, 6.17], [8.429, 1.351, 6.628], [9.733, 10.07, 5.825], [1.107, 7.063, 3.178], [5.661, 9.034, 8.898], [1.58, 7.568, 8.865], [2.543, 10.473, 2.762], [5.632, 7.085, 7.317], [3.448, 2.848, 1.194], [3.442, 9.349, 9.992], [9.04, 9.577, 3.163], [8.427, 4.816, 1.91], [7.536, 0.59, 2.064], [1.062, 4.124, 8.04], [3.218, 0.318, 7.361], [8.637, 9.775, 0.244], [9.926, 7.762, 7.1], [0.682, 3.042, 5.802], [0.994, 9.766, 10.295], [4.703, 10.433, 4.125], [4.168, 2.927, 4.8], [7.238, 10.646, 4.823], [10.258, 0.844, 9.652], [4.973, 5.127, 5.775], [2.217, 10.181, 5.245], [5.742, 9.365, 6.339], [9.202, 1.163, 4.143], [7.127, 7.508, 3.41], [6.642, 3.273, 5.984], [0.935, 3.03, 0.537]], "Si": [[4.988, 8.57, 7.478], [4.838, 5.673, 7.319], [0.892, 0.22, 9.278], [2.405, 2.766, 10.699], [3.966, 4.629, 1.613], [4.984, 4.367, 10.096], [1.45, 6.474, 1.601], [3.54, 1.446, 8.459], [0.868, 4.336, 4.688], [9.244, 5.975, 1.153], [2.706, 4.163, 8.135], [5.736, 10.6, 5.365], [2.064, 8.477, 10.165], [2.211, 6.962, 4.422], [2.312, 9.95, 6.857], [10.082, 9.441, 7.316], [10.508, 6.951, 5.778], [9.02, 0.332, 2.732], [8.905, 10.729, 9.677], [7.262, 10.625, 0.634], [10.659, 3.985, 6.931], [2.27, 7.217, 7.414], [8.634, 7.987, 3.304], [8.634, 0.348, 5.433], [6.25, 1.827, 9.624], [7.85, 2.8, 7.084], [5.028, 2.656, 6.182], [3.997, 4.57, 4.492], [0.877, 4.166, 1.755], [3.199, 9.641, 3.981], [4.907, 10.029, 10.0]], "Sr": [[7.883, 7.421, 8.818], [0.436, 9.323, 1.816], [5.058, 7.55, 1.957], [7.248, 5.013, 3.908], [4.894, 1.267, 2.191], [0.931, 1.291, 3.97], [8.707, 3.54, 10.387]]}}, "structure_relaxed_by_dft": {"cubic_cell_side_angstrom": 10.84, "positions_angstrom": {"N": [[3.238, 3.871, 9.721], [5.996, 3.113, 10.628], [9.129, 3.744, 7.597], [5.721, 9.967, 0.659], [1.341, 7.424, 5.917], [2.075, 7.745, 0.781], [2.138, 1.426, 9.534], [0.056, 5.557, 1.147], [7.567, 0.873, 10.179], [3.163, 5.75, 7.601], [4.869, 0.812, 9.381], [2.416, 5.212, 4.701], [4.831, 4.799, 3.07], [3.811, 2.874, 7.447], [4.799, 5.516, 0.444], [0.823, 10.187, 7.701], [0.49, 3.591, 3.262], [10.571, 5.259, 5.722], [3.33, 8.56, 7.214], [2.358, 5.065, 1.777], [3.466, 7.987, 4.008], [8.885, 9.703, 8.415]], "O": [[5.53, 4.915, 8.576], [10.353, 0.678, 1.952], [9.533, 7.432, 4.568], [6.809, 2.423, 8.242], [9.281, 7.462, 1.909], [8.683, 6.067, 10.487], [5.385, 1.085, 6.158], [8.457, 1.375, 6.623], [9.747, 10.078, 5.827], [1.096, 7.065, 3.176], [5.664, 9.032, 8.897], [1.588, 7.57, 8.864], [2.578, 10.488, 2.752], [5.643, 7.079, 7.323], [3.445, 2.847, 1.196], [3.443, 9.355, 9.992], [9.05, 9.59, 3.171], [8.425, 4.821, 1.921], [7.541, 0.593, 2.071], [1.057, 4.121, 8.043], [3.235, 0.305, 7.366], [8.65, 9.773, 0.254], [9.929, 7.767, 7.108], [0.664, 3.039, 5.806], [0.994, 9.761, 10.296], [4.719, 10.407, 4.128], [4.147, 2.931, 4.795], [7.256, 10.659, 4.822], [10.26, 0.847, 9.656], [4.97, 5.139, 5.767], [2.221, 10.178, 5.238], [5.77, 9.364, 6.344], [9.215, 1.18, 4.143], [7.129, 7.521, 3.424], [6.625, 3.272, 5.983], [0.931, 3.03, 0.538]], "Si": [[4.996, 8.567, 7.471], [4.839, 5.671, 7.316], [0.89, 0.216, 9.277], [2.398, 2.77, 10.698], [3.971, 4.626, 1.618], [4.981, 4.368, 10.096], [1.453, 6.473, 1.599], [3.543, 1.437, 8.464], [0.862, 4.339, 4.691], [9.249, 5.981, 1.162], [2.703, 4.159, 8.134], [5.755, 10.597, 5.364], [2.07, 8.477, 10.167], [2.204, 6.963, 4.418], [2.318, 9.947, 6.856], [10.085, 9.448, 7.323], [10.513, 6.96, 5.785], [9.028, 0.343, 2.734], [8.904, 10.731, 9.685], [7.265, 10.618, 0.643], [10.648, 3.991, 6.934], [2.275, 7.215, 7.41], [8.64, 8.002, 3.314], [8.653, 0.359, 5.435], [6.251, 1.825, 9.629], [7.842, 2.81, 7.085], [5.011, 2.65, 6.177], [3.992, 4.578, 4.49], [0.877, 4.168, 1.757], [3.208, 9.637, 3.983], [4.915, 10.026, 10.002]], "Sr": [[7.894, 7.434, 8.819], [0.429, 9.319, 1.81], [5.058, 7.546, 1.961], [7.244, 5.043, 3.923], [4.81, 1.188, 2.169], [0.954, 1.3, 3.963], [8.683, 3.551, 10.407]]}}, "run_times": ["melt and quench on the learned potential PET-MAD-S 1.6 (with VASP's single points, to correct its pressure), 6 runs (96 to 103 atoms): 5,232 to 6,734 s each on 4 vCPUs (AMD EPYC).", "r²SCAN+rVV10 relaxation in VASP, 6 runs (96 to 103 atoms): 212 to 810 s each on 16 vCPUs (AMD EPYC, Intel Xeon).", "r²SCAN response to a field in VASP, 4 runs (96 to 103 atoms): 623 to 1,407 s each on 16 vCPUs (AMD EPYC, Intel Xeon).", "r²SCAN+rVV10 force constants in VASP, 4 runs (96 to 103 atoms): 411 to 748 s each on 16 vCPUs (AMD EPYC, Intel Xeon).", "r²SCAN+rVV10 elastic constants in VASP, 6 runs (96 to 103 atoms): 623 to 854 s each on 16 vCPUs (AMD EPYC, Intel Xeon).", "HSE06 levels in VASP, 4 runs (96 to 103 atoms): 90 to 281 s each on 16 vCPUs (AMD EPYC, Intel Xeon).", "r²SCAN optical spectrum in VASP, 4 runs (96 to 103 atoms): 394 to 652 s each on 16 vCPUs (AMD EPYC, Intel Xeon)."]}